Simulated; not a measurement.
{"formula": "YTi2O5", "space_group": "Pmmn", "property": "Bader charges", "method": {"name": "r²SCAN+U (U = 1.4 eV on Ti), with Bader's analysis of the density", "program": "our DFT code", "known_error": "In our tests on over 100 crystals, our DFT code's and VASP's mean charges of an element differed by 0.01 e in the median, and by about 0.3 e at most, in perchlorates, where our DFT code's match a calculation with all the electrons."}, "notes": ["Sites are numbered by element in the order of the structure's list, and are given only where an element's atoms differ by 0.05 e or more.", "A Bader charge is not an oxidation state: in a salt it's usually smaller, and in an alloy it also counts how the atoms share the space.", "Our own script averages the atoms' charges, and gives any maximum of the density on a bond between two like atoms of a non-metal or metalloid to those atoms.", "Electrons between the atoms, as in an electride, count as an atom's unless the density has a maximum there.", "The remaining notes are on the crystal's structure and ground state.", "r²SCAN+U can choose the wrong magnetic order, or give one to a crystal that really has none.", "A U can give moments to a compound with one d electron that really has none, as it does the metal SrVO₃, and VO₂, whose ions really pair."], "caution": "The crystal's structure or ground state is in some doubt; see the notes after the results.", "values": {"mean_charges_e": {"Y": 2.28, "Ti": 2.16, "O": -1.32}, "charges_of_unlike_sites_e": {"O1": -1.35, "O2": -1.35, "O3": -1.28}, "mean_basin_volumes_Å3": {"Y": 12.5, "Ti": 8.3, "O": 14.5}}, "structure": {"origin_choice": 2, "cell": {"a": 3.516, "b": 11.726, "c": 4.937}, "sites": [["Y", "2a", 0.25, 0.25, 0.1562], ["Ti", "4e", 0.25, 0.5944, 0.3861], ["O", "2b", 0.25, 0.75, 0.5377], ["O", "4e", 0.25, 0.0794, 0.4361], ["O", "4e", 0.25, 0.6353, 0.0393]], "relaxed_in": "r²SCAN+U (U = 1.4 eV on Ti)", "starting_structure": "a calculated one from the Alexandria database"}, "ground_state": {"method": "r²SCAN+U", "program": "our DFT code", "energy_above_hull_meV_per_atom": 87, "magnetic_order": "ferromagnetic", "kind_of_order_is_decided_in_this_method": false}, "notes_on_the_results": {"notes": ["The remaining notes are on the crystal's structure and ground state.", "The magnetic order is undecided, since the lowest states are too close to rank with confidence.", "The crystal comes out as a metal with its U, which suits insulators: a U favours moments, and an order of charges or orbitals that would open a gap can be missed."]}, "run_times": {"this_property": ["Our DFT code, r²SCAN+U single point with Bader charges (16 atoms, 512 k-points, spin-polarised): 42 s on 16 vCPUs (AMD EPYC)."]}}